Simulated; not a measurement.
{"title": "The residual resistivity of Al (fcc) with Pd on sites of Al, 12.0 for each 100 of all its sites", "composition, at.%": {"Al": 88.0, "Pd": 12.0}, "the perfect crystal": "Al (fcc), Fm-3m (225)", "series": ["The residual resistivity of Al (fcc) with Pd on sites of Al", "The residual resistivity of Al (fcc) with defects, about 12 for each 100 of all the crystal's sites", "The residual resistivity of metals with Pd on sites of the host, about 12 for each 100 of all the crystal's sites"], "method": "The Kubo–Greenwood formula, summed by our own script on the levels and velocities of plane-wave PAW DFT in VASP 6.6.1, in r²SCAN, PBEsol and LDA, all on structures that PBEsol relaxed at 400 eV on 2×2×2 k-points. Each method has one self-consistent run on each cell, on 8 other inequivalent k-points, at 400 eV, with a Gaussian smearing of 0.1 eV and the PBE PAW datasets Al and Pd. These cells have no spin, since PBEsol, begun with parallel moments, had kept none over 0.15 μB by the end of its relaxation, though its iterations can lose weak ones. A periodic cell conducts perfectly by itself, so each one's conductivity, as a mean over directions, was summed with an added scattering rate η of 0.1 to 0.5 eV (a Lorentzian's half width), and fitted to 1/(ρ + aη) + cη. The result is the cells' mean ρ, and the extrapolation is our own. The atoms are at rest, so it leaves out phonons, as well as grain boundaries, surfaces, spin–orbit coupling and localisation beyond the cell.", "structures found by": "Three supercells of different shapes each had 208 Al sites. In each, 25 random Al atoms were replaced by Pd. Each cell was shaken and relaxed on the learned potential PET-MAD, and PBEsol then relaxed its atoms and its cell. The disorder is frozen in, and wasn't annealed. We didn't calculate whether the crystal would hold so much, or would hold it in this form, so a real film may instead have other defects, clusters or a second phase.", "our tests": "We compared about 680 of our results with about 3 defects for each 100 sites, in PBEsol, with the dilute limit by another method and program, which they needn't match exactly. In hosts with ample carriers, about 530 defects with no spin gave a median of 0.99 times that limit, with four fifths between 0.78 and 1.22 times, and all between 0.3 and 2.5. Another 70 weak scatterers, whose limit is under 5 µΩ·cm, gave 0.8 to 2.3 times, and 34 that were run with spin 0.2 to 1.9. In semimetals and other hosts with few carriers, 46 gave 0.1 to 3.3 times. That leaves out the cases that we call unresolved and ten whose guests lay in another place, and no larger amount was compared. The functionals share these errors, so their spread is no bound on them.", "lab check": "This method narrowly passed its lab check on crystals. r²SCAN (or PBEsol, for three with moments) was off by a factor of 1.32 on average, where our limit for passing is 1.35, against the measured residual resistivities of 21 crystals with 2 to 26% of vacancies or solutes. It gave 0.6 to 1.3 times the measured value, but 3.5 times for one nitride whose perfect crystal is unstable. It put in the right order all ten pairs that differ only in amount, and whose measured values differ by over 20%. None had interstitials or exchanged atoms, and none was of NiAl, TiN, Ru, Mo, Rh or Ir.", "results": {"r²SCAN": {"the residual resistivity, in µΩ·cm": 27.2, "the same from each cell alone, µΩ·cm": [27.8, 26.2, 27.5], "the same from η of 0.2 to 0.6 eV, µΩ·cm": 27.8, "the same for the perfect crystal, which should give zero, µΩ·cm": 0.0, "states at the Fermi level, per eV and atom": 0.35, "the perfect crystal's states there": 0.41}, "PBEsol": {"the residual resistivity, in µΩ·cm": 24.9, "the same from each cell alone, µΩ·cm": [25.0, 24.4, 25.3], "the same from η of 0.2 to 0.6 eV, µΩ·cm": 25.6, "the same for the perfect crystal, which should give zero, µΩ·cm": 0.1, "states at the Fermi level, per eV and atom": 0.37, "the perfect crystal's states there": 0.43}, "LDA": {"the residual resistivity, in µΩ·cm": 24.3, "the same from each cell alone, µΩ·cm": [24.3, 24.0, 24.6], "the same from η of 0.2 to 0.6 eV, µΩ·cm": 25.0, "the same for the perfect crystal, which should give zero, µΩ·cm": 0.1, "states at the Fermi level, per eV and atom": 0.37, "the perfect crystal's states there": 0.42}}, "the methods' range, as % of their mean": 11, "the resistivity over the number of defects for each 100 of all the sites, µΩ·cm": {"r²SCAN": 2.3, "PBEsol": 2.1, "LDA": 2.0}, "each element's rough share of the states at the Fermi level within the atoms' spheres, in r²SCAN, %": {"Al": 62, "Pd": 38}, "the relaxed cells, in PBEsol": {"density, g/cm³": 3.87, "the perfect crystal's density, g/cm³": 2.76, "swelling over the perfect crystal with as many sites, % by volume (unsure by 0.5 points or more)": -3.4, "the largest principal strain of any cell against the perfect crystal, at equal volumes, % (unsure by up to 2 points)": 0.7, "rms move of the atoms from their sites, Å": 0.09, "shortest and typical distance from an atom of the first element to the nearest of the second, Å": {"Pd–Pd": [2.86, 3.03], "Pd–Al": [2.58, 2.69], "Al–Al": [2.67, 2.76]}}, "the first cell": {"vectors, Å": [[3.965, -9.995, 9.944], [3.918, -7.97, -11.888], [13.83, 6.002, 0.023]], "atoms, Å": [["Al", 17.73, -3.96, -9.91], ["Al", 17.84, -5.93, -7.88], ["Al", 17.81, -7.91, -5.87], ["Al", 15.83, -12.0, -3.99], ["Al", 17.8, -10.0, -3.86], ["Al", 19.73, -8.0, -3.89], ["Al", 17.69, -12.02, -1.89], ["Al", 11.87, -6.01, -9.94], ["Al", 13.63, -3.89, -9.89], ["Al", 15.76, -2.04, -9.9], ["Al", 9.82, -9.96, -7.89], ["Al", 11.83, -7.99, -7.91], ["Al", 13.77, -5.89, -7.92], ["Al", 15.8, -3.95, -7.87], ["Al", 9.84, -11.96, -5.91], ["Al", 11.83, -9.97, -5.89], ["Al", 13.8, -7.91, -5.89], ["Al", 15.79, -5.93, -5.95], ["Al", 17.94, -3.98, -5.97], ["Al", 9.85, -14.0, -3.92], ["Al", 11.85, -12.02, -3.88], ["Al", 13.85, -10.01, -3.9], ["Al", 15.83, -7.91, -3.91], ["Al", 17.8, -5.95, -3.9], ["Al", 9.92, -15.94, -1.84], ["Al", 11.85, -14.05, -1.8], ["Al", 13.9, -12.06, -1.92], ["Al", 15.8, -9.98, -1.94], ["Al", 17.76, -7.96, -1.93], ["Al", 17.8, -9.98, 0.04], ["Al", 19.71, -8.0, 0.01], ["Al", 5.93, -8.0, -9.95], ["Al", 10.06, -3.96, -9.9], ["Al", 7.8, -7.99, -7.91], ["Al", 9.86, -5.96, -7.95], ["Al", 13.7, -2.0, -7.92], ["Al", 15.8, 0.0, -7.85], ["Al", 7.7, -9.98, -6.01], ["Al", 9.81, -7.96, -5.94], ["Al", 11.8, -5.94, -5.91], ["Al", 13.76, -3.96, -5.92], ["Al", 15.81, -2.0, -5.92], ["Al", 7.86, -11.98, -3.92], ["Al", 9.76, -9.97, -3.96], ["Al", 11.83, -7.97, -3.9], ["Al", 13.82, -5.92, -3.9], ["Al", 15.85, -3.98, -3.94], ["Al", 7.88, -14.03, -1.93], ["Al", 9.85, -11.98, -1.93], ["Al", 11.85, -10.01, -1.93], ["Al", 13.86, -7.95, -1.94], ["Al", 17.76, -3.97, -1.94], ["Al", 7.85, -15.99, 0.05], ["Al", 11.84, -11.98, 0.04], ["Al", 13.84, -9.99, 0.01], ["Al", 15.79, -7.93, 0.05], ["Al", 17.75, -6.0, 0.02], ["Al", 13.88, -12.04, 1.99], ["Al", 15.76, -9.96, 2.08], ["Al", 17.78, -7.99, 2.04], ["Al", 4.04, -7.97, -7.89], ["Al", 5.94, -5.93, -8.03], ["Al", 7.87, -4.03, -8.04], ["Al", 7.79, -5.99, -5.89], ["Al", 9.81, -4.02, -5.95], ["Al", 11.74, -1.99, -5.88], ["Al", 13.81, -0.01, -5.93], ["Al", 5.92, -10.01, -3.89], ["Al", 7.8, -7.97, -3.98], ["Al", 9.83, -5.97, -3.93], ["Al", 11.79, -3.94, -3.88], ["Al", 13.77, -1.96, -3.91], ["Al", 15.83, 0.04, -3.99], ["Al", 5.94, -11.95, -1.91], ["Al", 9.8, -8.02, -1.99], ["Al", 11.8, -5.96, -1.95], ["Al", 13.85, -3.96, -1.94], ["Al", 15.86, -1.93, -1.97], ["Al", 7.89, -12.01, 0.04], ["Al", 9.83, -9.97, 0.01], ["Al", 11.83, -7.97, 0.01], ["Al", 13.83, -5.95, 0.01], ["Al", 15.83, -3.95, 0.02], ["Al", 7.89, -14.02, 2.05], ["Al", 9.87, -12.01, 2.02], ["Al", 11.88, -10.0, 2.02], ["Al", 13.81, -7.97, 2.05], ["Al", 15.8, -5.98, 2.09], ["Al", 17.78, -3.98, 1.98], ["Al", 15.73, -7.99, 4.06], ["Al", 17.79, -5.99, 4.04], ["Al", 4.07, -5.98, -5.92], ["Al", 5.97, -3.98, -5.9], ["Al", 7.92, -2.01, -5.95], ["Al", 4.05, -7.96, -4.03], ["Al", 7.81, -3.98, -3.79], ["Al", 9.79, -2.01, -3.83], ["Al", 11.76, 0.0, -3.93], ["Al", 13.81, 1.97, -3.96], ["Al", 5.91, -8.01, -1.94], ["Al", 7.8, -5.97, -1.97], ["Al", 11.64, -1.95, -1.88], ["Al", 13.81, 0.02, -1.95], ["Al", 5.91, -9.99, 0.01], ["Al", 7.9, -7.98, -0.02], ["Al", 9.83, -5.99, -0.03], ["Al", 11.76, -3.95, -0.02], ["Al", 13.8, -1.98, -0.01], ["Al", 15.86, 0.0, 0.02], ["Al", 5.94, -12.01, 2.04], ["Al", 7.9, -9.99, 2.07], ["Al", 9.9, -8.0, 2.03], ["Al", 11.83, -5.97, 2.02], ["Al", 13.81, -3.97, 1.99], ["Al", 15.84, -1.99, 2.0], ["Al", 7.9, -12.04, 4.04], ["Al", 9.89, -9.99, 4.07], ["Al", 11.86, -8.01, 4.1], ["Al", 13.81, -5.91, 4.09], ["Al", 15.81, -3.99, 4.03], ["Al", 13.83, -7.97, 6.0], ["Al", 15.84, -5.95, 5.96], ["Al", 4.02, -4.04, -3.93], ["Al", 5.94, -2.02, -3.89], ["Al", 7.96, -0.01, -3.92], ["Al", 4.02, -5.96, -2.0], ["Al", 11.81, 2.09, -1.98], ["Al", 13.79, 4.05, -1.98], ["Al", 5.93, -5.95, 0.04], ["Al", 7.99, -3.82, -0.2], ["Al", 11.75, 0.01, 0.0], ["Al", 13.76, 2.06, 0.0], ["Al", 5.89, -7.99, 1.99], ["Al", 7.92, -5.97, 1.98], ["Al", 9.89, -3.98, 2.03], ["Al", 11.85, -1.98, 2.02], ["Al", 13.82, 0.04, 1.99], ["Al", 5.9, -9.97, 4.03], ["Al", 7.92, -8.0, 4.04], ["Al", 9.94, -6.05, 4.11], ["Al", 11.89, -4.0, 4.09], ["Al", 13.86, -2.01, 4.04], ["Al", 15.81, -0.03, 4.03], ["Al", 5.92, -12.01, 5.96], ["Al", 7.94, -10.01, 6.01], ["Al", 15.82, -2.07, 6.01], ["Al", 11.87, -7.93, 7.89], ["Al", 13.83, -5.9, 7.9], ["Al", 15.83, -4.0, 8.02], ["Al", 1.93, -4.0, -1.98], ["Al", 3.92, -2.02, -2.03], ["Al", 5.94, 0.07, -1.97], ["Al", 3.94, -3.97, 0.0], ["Al", 5.95, -2.01, -0.08], ["Al", 8.04, -0.1, -0.14], ["Al", 9.85, 2.11, -0.02], ["Al", 3.95, -5.99, 1.99], ["Al", 5.95, -3.96, 2.0], ["Al", 7.93, -2.0, 1.98], ["Al", 9.88, 0.01, 2.0], ["Al", 11.79, 2.08, 1.96], ["Al", 3.93, -8.03, 4.04], ["Al", 5.92, -6.0, 4.0], ["Al", 7.93, -4.01, 4.01], ["Al", 9.92, -2.01, 4.07], ["Al", 11.88, 0.04, 3.99], ["Al", 5.89, -8.04, 5.99], ["Al", 7.9, -6.03, 5.99], ["Al", 9.91, -4.02, 6.0], ["Al", 11.93, -1.97, 6.0], ["Al", 5.9, -9.97, 7.96], ["Al", 7.95, -7.98, 7.96], ["Al", 9.92, -6.04, 7.91], ["Al", 1.99, -1.99, -0.06], ["Al", 3.99, 0.01, 0.0], ["Al", 5.98, 2.02, 0.04], ["Al", 1.96, -3.98, 1.96], ["Al", 3.96, -2.04, 1.98], ["Al", 5.95, -0.02, 1.96], ["Al", 3.87, -3.98, 4.0], ["Al", 3.92, -5.97, 5.99], ["Al", 3.92, -8.03, 7.98], ["Al", 17.74, -1.96, -11.82], ["Pd", 15.77, -14.02, -2.06], ["Pd", 19.76, -10.03, -1.91], ["Pd", 15.82, -11.79, 0.07], ["Pd", 7.97, -6.1, -9.85], ["Pd", 5.9, -9.97, -8.1], ["Pd", 11.81, -4.02, -7.85], ["Pd", 5.92, -12.02, -5.86], ["Pd", 15.79, -5.91, -1.91], ["Pd", 9.8, -13.87, 0.03], ["Pd", 5.93, -7.99, -5.95], ["Pd", 7.85, -9.99, -1.97], ["Pd", 13.76, -10.05, 3.97], ["Pd", 5.94, -6.0, -3.89], ["Pd", 9.87, -4.11, -2.02], ["Pd", 17.79, -4.02, 6.01], ["Pd", 19.74, -7.98, 4.02], ["Pd", 5.82, -4.0, -1.83], ["Pd", 7.79, -1.88, -2.08], ["Pd", 9.93, 0.22, -1.98], ["Pd", 4.02, -7.97, -0.06], ["Pd", 9.9, -2.0, 0.2], ["Pd", 9.89, -8.1, 5.98], ["Pd", 11.9, -6.01, 5.95], ["Pd", 13.9, -3.9, 6.06], ["Pd", 11.77, 4.01, -0.05]]}, "run_times": ["relaxations with the learned potential PET-MAD, and not DFT, 4 runs (208 atoms): 45 to 54 s each on 4 vCPUs (AMD EPYC).", "PBEsol test for moments, in VASP, 3 runs (208 atoms): 610 to 666 s each on 32 vCPUs (AMD EPYC, Intel Xeon).", "PBEsol relaxation, in VASP, 4 runs (208 atoms): 243 to 1,297 s each on 32 vCPUs (AMD EPYC).", "r²SCAN single point with optical matrix elements, in VASP, 6 runs (208 atoms): 614 to 1,751 s each on 32 vCPUs (AMD EPYC, Intel Xeon).", "PBEsol single point with optical matrix elements, in VASP, 6 runs (208 atoms): 307 to 1,034 s each on 32 vCPUs (AMD EPYC, Intel Xeon).", "LDA single point with optical matrix elements, in VASP, 6 runs (208 atoms): 200 to 1,540 s each on 32 vCPUs (AMD EPYC)."]}